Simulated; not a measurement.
{"defect": "a vacancy of Si", "passivant": "3 H", "place": "3.5 Å into the Si₀.₇₅Ge₀.₂₅ from interface 1, strained Si₀.₇₅Ge₀.₂₅(001) under SiO₂", "stack": "SiO₂ on strained Si₀.₇₅Ge₀.₂₅(001)", "series": ["H at one Si vacancy (at Si88, a vacancy of Si) in a stack of SiO₂ on strained Si₀.₇₅Ge₀.₂₅(001), by the number of passivating atoms"], "model": "The clean cell has 208 atoms and is 10.9 × 10.9 Å in the plane. It repeats 18 Å of Si₀.₇₅Ge₀.₂₅ and 12 Å of amorphous SiO₂, with no vacuum. In the plane the Si₀.₇₅Ge₀.₂₅ has r²SCAN's lattice constant of Si (a = 5.444 Å). The alloy is ordered, but its atoms that bond to the film's anions are all Si, and so are those that bear H. Its band edges are those of a 16-atom cell of another order, which in r²SCAN lay within 0.06 eV (about 10% of the gap) of the mean of six random 64-atom ones. The film is one small, fully bonded network of about 2.2 g/cm³, which stands in for the glass. The channel's atoms with one, two and three bonds to O number 2, 5 and 2 at interface 1, and 2, 5 and 0 at interface 2. The cell has the bonds of a model of SiO₂ on Si(001). That is one of 48 networks that were annealed by switching bonds under a model of springs, with six H atoms on chosen sorts of site. The learned potential PET-MAD relaxed the lowest, and r²SCAN chose among eight for a low energy, a clean gap, a small field in the channel and a usual density. The cell was aged until 47 anneals and pushes with PET-MAD proposed nothing that r²SCAN put 0.01 eV lower. r²SCAN then relaxed its atoms and its period. A real interface has many local structures, and this is only one. The disorder of so small a cell leaves a built-in field of about 0.5 V/nm in the film, in HSE06, which shifts its levels with depth. The alloy's order has two planes of pure Si and two of half Ge in turn, which a trend with depth will follow. The three planes beside interface 2 have no Ge.", "method": "Plane-wave PAW DFT in our DFT code, with waves that fade out about a cutoff of 510 eV and end at 561, the one k-point (¼, ¼, ¼) and 0.01 eV of Gaussian smearing. The meta-GGA r²SCAN and the screened hybrid HSE06 each relaxed all the atoms, at a fixed lattice. The learned potential PET-MAD, which knows no charge, relaxed 72 starts of the bare defect and 56 with the passivant, and proposed their forms. Rough neutral single points, and then the relaxed states' orbitals, suggested which charges could be stable with the Fermi level between about -0.3 and 1.2 eV on HSE06's scale below. No charge past ±4 was tried, nor past ±2 in a cell that differs from the clean one only by an O atom or an added H. r²SCAN relaxed the likeliest forms, and any that were built by rule, with the charge +4, +3, +2, +1, 0, −1, −2, −3 or −4 when bare and +1, 0 or −1 with the passivant. In each charge that the bare defect or the passivated one held, it also relaxed any new form among the lowest two that another learned potential found from those forms and 32 or more distortions. For the bare and the passivated defect that search had two rounds, whose starts and forms are counted together, repeats included. The second had more and other distortions, and handed up to twice as many forms to r²SCAN. In the end each charge's Gaussian was moved across the layers from the defect's centre, by its fitted dipole over that charge and by 4 Å at most. The dipole was fitted again there, and that correction is the one used unless it gave a lower energy. The forms were then ranked again. HSE06 relaxed the lowest of them, and further starts. Each charge's lowest state was then solved again with a free spin and a search for lower electronic states. A charge counts only if it stays at the defect, and its periodic images are removed by this study's own solution of Komsa and Pasquarello's model for layered dielectrics. The single points are only of the charges that HSE06 holds. So small a cell can't show a shallow level. A layer's band edges are calculated apart, in the same functional on a k-mesh, and lined up by the potential at its inner atoms. They are the bulk material's, and lack a thin layer's confinement, though a monolayer's are those of the lone sheet. A crystal's have r²SCAN's shift from spin–orbit coupling, which nothing else has, and a glass's lie in the tails of its bands. No energy has vibrations or temperature.", "known_errors": "Against 10 measured activation energies of H₂'s reaction with dangling bonds and of the H's loss, with zero-point terms, HSE06 was 0.35 eV off on average (16% of their size). That missed our marks, but beat predicting no change between like cases. The others' mean misses were: HISS 0.36 eV (17%), r²SCAN 0.39 eV (18%). At the Si and Ge of a channel, its barriers counted from H₂ in the gas were on average 0.33 eV too low (21%), and its energies to free an H atom 0.48 eV too high (18%). Some of the measured barriers count from H₂ dissolved in the oxide, which could move that first error by 0.1 eV (6%) either way. Those are all in Si, SiGe, SiC or SiO₂, and no other material's, passivant's or step's energy was checked. r²SCAN's anharmonic X–H stretches were on average 2.6% from 12 measured ones, some of them on free surfaces. That failed our check, as it did no better between like cases than predicting no change. Against 10 measured levels of dangling bonds at Si and SiC under SiO₂, HSE06 was 0.58 eV off on average (28% of the gap). That failed our check, as it did no better between like cases than predicting no change. On Si its +1/0 levels were on average 0.31 eV too low (28%), and its 0/−1 levels 0.13 eV too high (12%). On SiC those of a C adatom over a second-layer C, which may not be the measured centre, were 2.01 eV too high (62%). Against 46 measured levels of main-group defects in bulk crystals, placed in the middle of such stacks' channels, HSE06 gave a value for 43, and was 0.13 eV off on average (7% of the gap). That missed our marks, but beat predicting no change between like cases. Against 24 measured levels of transition metals placed likewise, HSE06 was 0.18 eV off on average (13% of the gap). That passed our check. Against 9 measured levels in insulators, which are less surely assigned, HSE06 gave a value for 7, and was 0.54 eV off on average (8% of the insulator's calculated gap), mostly too low. That missed our marks, but beat predicting no change between like cases. Against 36 measured valence offsets at insulators, HSE06 was 0.73 eV off on average (36% of their size), mostly too low. That missed our marks, but beat predicting no change between like cases. HSE06's isotropic hyperfine couplings were a median of 22% from 9 measured ones. That missed our marks, but beat predicting no change between like cases. A 4×4 k-mesh moved r²SCAN's formation energies of seven defects by up to 0.03 eV (about 1%) in a stack on Si that is 12 Å wide, and a Si vacancy's by 0.18 eV (about 5%) in one of 11 Å. The search for forms had one round unless the method says two, and it can miss a lower one, above all in a glass. After one round, a harder search put some charge over 0.1 eV lower in r²SCAN in 18 of 70 random defects, by 0.55 eV on average (19% of those formation energies) and up to 1.3. After two, a third round did so in 8 of 50 others, by 0.47 eV on average (23% of those formation energies) and up to 1.0. A state with fewer than two unpaired electrons had our DFT code's light search for lower electronic states, and its standard one lowered none of 180 such states. In 139 defects, VASP's r²SCAN levels on the same structures differed by 0.02 eV on average (0.8% of the first layer's HSE06 gap). In 73 cases drawn at random, a wider search from another seed found a passivated form over 0.1 eV lower in r²SCAN for 21, by up to 3.44 eV (74% of its binding energy). In 69 cases, VASP's r²SCAN binding energy on the same structures differed by 0.03 eV on average (0.5%).", "notes": ["The lone interstitial: In HSE06's charge +1 it brings the new bonds Si55–H209 and Ge61–H209. In HSE06's charge −1 it brings the new bond Si64–H209.", "Where a charge has rebonded, that goes into its binding and reaction energies too.", "At a level outside the gap of Si₀.₇₅Ge₀.₂₅, one of the two charges would in time give its carrier to those bands. It stays at the defect here, since this thin cell's gap is wider or its own atoms hold it.", "Bare: In HSE06's charge +2 every held start rebonded, so that the defect left the site at which it was made, or spread into the glass. A level to a charge that stayed includes that rearrangement, which needn't be undone when the carrier returns.", "Bare: In r²SCAN charge +1 lies 0.78 eV lower, by its relaxation alone, once the defect has moved to a site nearby, which isn't counted here.", "Bare: In r²SCAN charge 0 lies 0.47 eV lower, by its relaxation alone, once the defect has moved to a site nearby, which isn't counted here.", "Bare: In r²SCAN charge −1 lies 0.62 eV lower, by its relaxation alone, once the defect has moved to a site nearby, which isn't counted here.", "Bare: In r²SCAN charge −2 lies 0.64 eV lower, by its relaxation alone, once the defect has moved to a site nearby, which isn't counted here.", "Bare: In HSE06 these atoms have left their sites in the clean stack, by up to 1.6 Å: in charge 0 and −1, Si96. The energies and levels of such a charge include that rearrangement.", "Bare: In charge 0 and −1 the atoms ended in different forms in HSE06 and r²SCAN, so part of their difference is one of structure.", "Bare: In a separate study of the same states, a cell of twice the area moved HSE06's level 0/−1 by +0.18 eV (20% of the gap) and −1/−2 by -0.25 eV (28% of the gap). So the levels aren't converged to better than that."], "conventions": "Edges, levels and orbitals count from each functional's own valence edge of Si₀.₇₅Ge₀.₂₅, where that layer comes nearest to the bare defect, though a lone interstitial inside that layer counts from the edge at its own place. A built-in field makes that edge vary with depth, which moves any energy that changes the charge. A binding energy is what it takes to remove the passivant, and a reaction energy is negative where passivation gives energy off. An energy at an edge or at mid-gap has the Fermi level there in Si₀.₇₅Ge₀.₂₅, and each defect in its lowest held charge. Atoms keep their numbers in the clean stack, added ones follow those, and z runs across the layers. Each near atom is at its periodic image nearest the defect, so a bond may cross the cell's edge. An IAO charge is an atom's charge in our DFT code's intrinsic atomic orbitals.", "band_edges_eV": {"HSE06": {"Si₀.₇₅Ge₀.₂₅": {"valence": 0.0, "conduction": 0.91}, "amorphous SiO₂": {"valence": -3.73, "conduction": 3.74}}, "HISS": {"Si₀.₇₅Ge₀.₂₅": {"valence": 0.0, "conduction": 1.17}, "amorphous SiO₂": {"valence": -4.26, "conduction": 4.29}}, "TASK": {"Si₀.₇₅Ge₀.₂₅": {"valence": 0.0, "conduction": 0.84}, "amorphous SiO₂": {"valence": -3.55, "conduction": 4.94}}, "r²SCAN": {"Si₀.₇₅Ge₀.₂₅": {"valence": 0.0, "conduction": 0.57}, "amorphous SiO₂": {"valence": -3.13, "conduction": 3.23}}, "G₀W₀ from HSE06, in the bulk crystal, on HSE06's scale, with no like correction to the defect's levels": {"known_error": "G₀W₀'s edges aren't shown to be better than the hybrids'. It has no vertex terms or vibrations, its gap of Si is 1.41 eV, or 26% over the 1.12 measured at room temperature, and a start from r²SCAN made seven crystals' gaps 6 to 15% narrower.", "Si₀.₇₅Ge₀.₂₅": {"valence": -0.55, "conduction": 0.63}}}, "binding_energy_eV": {"against 3 free H atoms": {"with both in charge +1": {"HSE06": 9.18, "HISS": 9.63, "r²SCAN": 9.24}, "with both in charge 0": {"HSE06": 9.01, "HISS": 9.53, "r²SCAN": 9.13}, "with both in charge −1": {"HSE06": 8.88, "HISS": 9.32, "r²SCAN": 9.0}, "at the valence edge": {"HSE06": 9.01, "HISS": 9.53, "r²SCAN": 9.13}, "at mid-gap": {"HSE06": 8.98, "HISS": 9.53, "r²SCAN": 9.08}, "at the conduction edge": {"HSE06": 8.72, "HISS": 9.29, "r²SCAN": 8.99}}, "against 3 separate atoms of interstitial H, as found at one place 8.3 Å into the Si₀.₇₅Ge₀.₂₅": {"at the valence edge, where HSE06 gives that the charge +1": {"HSE06": 5.53, "r²SCAN": 5.98}, "at mid-gap, where HSE06 gives that the charge −1": {"HSE06": 6.87, "r²SCAN": 6.57}, "at the conduction edge, where HSE06 gives that the charge −1": {"HSE06": 5.23, "r²SCAN": 5.62}}}, "reaction_energy_at_mid-gap_eV": {"exchanging atoms with H₂ molecules": {"HSE06": -2.19, "HISS": -2.74, "r²SCAN": -2.08}}, "effect on the gap of Si₀.₇₅Ge₀.₂₅": {"bare, it has a deep level in the gap; with the passivant, it has a deep level in the gap": ["HSE06", "HISS", "TASK", "r²SCAN"]}, "lowest_held_charges_as_the_Fermi_level_rises_through_that_gap": {"bare": {"HSE06": ["0", "−1", "−2"], "HISS": ["0", "−1", "−2"], "TASK": ["0", "−1", "−2"], "r²SCAN": ["0", "−1", "−2"]}, "passivated": {"HSE06": ["0", "−1"], "HISS": ["0", "−1"], "TASK": ["0", "−1"], "r²SCAN": ["0", "−1"]}}, "charge_transition_levels_eV": {"bare": {"+2/+1, which are never the lowest together in HSE06": {"HSE06": -0.15, "HISS": -0.06, "TASK": -0.25, "r²SCAN": -0.21}, "+2/0": {"HSE06": -0.26, "HISS": -0.14, "r²SCAN": -0.34}, "+1/0, which are never the lowest together in HSE06": {"HSE06": -0.38, "HISS": -0.22, "TASK": -0.53, "r²SCAN": -0.47}}, "passivated": {"+1/0": {"HSE06": -0.21, "HISS": -0.12, "TASK": -0.49, "r²SCAN": -0.35}, "0/−1": {"HSE06": 0.57, "HISS": 0.86, "TASK": 0.44, "r²SCAN": 0.36}}}, "agreement_of_the_functionals": {"spread_of_the_binding_energy_at_mid-gap": "0.55 eV, or 6% of HSE06's binding energy", "all_give_the_reaction_with_the_elements_one_sign": true}, "bare_at_mid-gap_in_HSE06": [{"charge": "−1", "net_spin_moment_mu_B": 1, "atoms": [{"atom": "Si80", "bonds_angstrom": {"Si70": 2.356, "Ge71": 2.405, "Si85": 2.427}, "bond_angles_degrees": [100.2, 102.0, 103.1], "iao_charge": -0.1, "iao_charge_in_the_clean_stack": 0.03}, {"atom": "Si75", "bonds_angstrom": {"Si72": 2.377, "Ge67": 2.394, "Si83": 2.404}, "bond_angles_degrees": [95.5, 102.8, 104.7], "iao_charge": -0.11, "iao_charge_in_the_clean_stack": 0.02}, {"atom": "Si96", "bonds_angstrom": {"O196": 1.675, "Si104": 2.338, "Ge103": 2.406, "Ge91": 2.617}, "bond_angles_degrees": [97.5, 98.5, 99.8, 101.8, 117.2, 135.7], "iao_charge": 0.55, "iao_charge_in_the_clean_stack": -0.08}, {"atom": "Ge91", "bonds_angstrom": {"Si102": 2.388, "Si99": 2.408, "Si81": 2.482, "Si96": 2.617}, "bond_angles_degrees": [92.1, 95.0, 95.1, 107.6, 113.2, 152.1], "iao_charge": -0.21, "iao_charge_in_the_clean_stack": -0.21}, {"atom": "Si87", "bonds_angstrom": {"Si78": 2.342, "Si79": 2.35, "Si104": 2.363, "Ge93": 2.424}, "bond_angles_degrees": [92.2, 96.9, 107.4, 108.0, 116.9, 135.7], "iao_charge": -0.06, "iao_charge_in_the_clean_stack": 0.02}, {"atom": "Si104", "bonds_angstrom": {"O144": 1.698, "Si89": 2.33, "Si96": 2.338, "Si87": 2.363}, "bond_angles_degrees": [98.3, 101.3, 107.1, 109.7, 116.2, 121.4], "iao_charge": 0.49, "iao_charge_in_the_clean_stack": 1.03}, {"atom": "O196", "bonds_angstrom": {"Si131": 1.62, "Si96": 1.675}, "bond_angles_degrees": [126.1], "iao_charge": -0.91, "iao_charge_in_the_clean_stack": -0.91}], "distances_across_the_defect_angstrom": {"Si96–Ge91": 2.62, "Si80–Si75": 3.02, "Si80–Ge91": 3.74, "Si75–Ge91": 3.86, "Si75–Si96": 3.98, "Si80–Si96": 4.1}, "new_bonds_angstrom": {"Si87–Si104": 2.36, "Ge91–Si96": 2.62, "Si96–O196": 1.68}, "broken_bonds_angstrom": {"Si87–Si96": 4.1, "Si104–O196": 3.05}, "largest_move_of_a_host_atom_angstrom": {"within 5 Å": 1.6, "beyond": 1.03}, "hirshfeld_spins": {"Si80": 0.22, "Si75": 0.2, "Si85": 0.07, "Si83": 0.07}, "hyperfine_couplings_MHz": [{"atom": "Si80", "isotope": "Si-29", "isotropic": -479.8, "principal_values": [-520.4, -462.9, -456.1]}, {"atom": "Si75", "isotope": "Si-29", "isotropic": -475.5, "principal_values": [-512.3, -460.1, -454.2]}, {"atom": "Si85", "isotope": "Si-29", "isotropic": -113.4, "principal_values": [-125.9, -109.9, -104.5]}, {"atom": "Si83", "isotope": "Si-29", "isotropic": -93.6, "principal_values": [-105.3, -90.5, -85.0]}], "localised_orbitals": [{"spin": "up", "filling": 1.0, "share_on_the_near_atoms": 0.62, "largest_shares": {"Si80": 0.18, "Si75": 0.18, "Si85": 0.07, "Si83": 0.07}}, {"eV": 1.08, "spin": "down", "filling": 0.0, "share_on_the_near_atoms": 0.6, "largest_shares": {"Si80": 0.18, "Si75": 0.16, "Si85": 0.07, "Si83": 0.07}}], "included_correction_for_periodic_images_eV": 0.03}], "passivated_in_HSE06": [{"charge": "+1", "net_spin_moment_mu_B": 0, "atoms": [{"atom": "H209", "bonds_angstrom": {"Si80": 1.484}, "iao_charge": -0.1}, {"atom": "H210", "bonds_angstrom": {"Si75": 1.483}, "iao_charge": -0.09}, {"atom": "H211", "bonds_angstrom": {"Si96": 1.493}, "iao_charge": -0.1}, {"atom": "Si80", "bonds_angstrom": {"H209": 1.484, "Si85": 2.324, "Si70": 2.331, "Ge71": 2.396}, "bond_angles_degrees": [102.0, 105.3, 110.1, 111.2, 112.1, 115.8], "iao_charge": 0.12, "iao_charge_in_the_clean_stack": 0.03}, {"atom": "Si75", "bonds_angstrom": {"H210": 1.483, "Si83": 2.297, "Si72": 2.336, "Ge67": 2.354}, "bond_angles_degrees": [101.3, 108.2, 110.2, 111.5, 111.9, 113.1], "iao_charge": 0.11, "iao_charge_in_the_clean_stack": 0.02}, {"atom": "Si96", "bonds_angstrom": {"H211": 1.493, "Si104": 2.283, "Ge103": 2.354, "Si87": 2.357}, "bond_angles_degrees": [105.5, 105.9, 107.1, 107.9, 114.1, 115.8], "iao_charge": 0.02, "iao_charge_in_the_clean_stack": -0.08}, {"atom": "Ge91", "bonds_angstrom": {"Si81": 2.295, "Si102": 2.333, "Si99": 2.402}, "bond_angles_degrees": [107.6, 114.1, 122.2], "iao_charge": 0.05, "iao_charge_in_the_clean_stack": -0.21}], "distances_across_the_defect_angstrom": {"Si80–Si75": 4.01, "Si80–Si96": 4.26, "Si80–Ge91": 4.27, "Si75–Si96": 4.27, "Si75–Ge91": 4.34, "Si96–Ge91": 4.55}, "new_bonds_angstrom": {"Si75–H210": 1.48, "Si80–H209": 1.48, "Si96–H211": 1.49}, "largest_move_of_a_host_atom_angstrom": {"beyond": 0.17}, "localised_orbitals": [{"eV": 0.19, "spin": "both", "filling": 0.0, "share_on_the_near_atoms": 0.62, "largest_shares": {"Si81": 0.07, "Si90": 0.07}}], "included_correction_for_periodic_images_eV": 0.05}, {"charge": "0", "net_spin_moment_mu_B": 1, "atoms": [{"atom": "H209", "bonds_angstrom": {"Si80": 1.482}, "iao_charge": -0.08}, {"atom": "H210", "bonds_angstrom": {"Si75": 1.48}, "iao_charge": -0.08}, {"atom": "H211", "bonds_angstrom": {"Si96": 1.484}, "iao_charge": -0.08}, {"atom": "Si80", "bonds_angstrom": {"H209": 1.482, "Si85": 2.326, "Si70": 2.33, "Ge71": 2.39}, "bond_angles_degrees": [102.7, 104.8, 110.8, 111.0, 111.8, 115.1], "iao_charge": 0.12, "iao_charge_in_the_clean_stack": 0.03}, {"atom": "Si75", "bonds_angstrom": {"H210": 1.48, "Si83": 2.297, "Si72": 2.332, "Ge67": 2.354}, "bond_angles_degrees": [102.0, 108.1, 109.5, 110.2, 112.5, 113.8], "iao_charge": 0.11, "iao_charge_in_the_clean_stack": 0.02}, {"atom": "Si96", "bonds_angstrom": {"H211": 1.484, "Si104": 2.284, "Si87": 2.344, "Ge103": 2.355}, "bond_angles_degrees": [105.4, 106.0, 107.0, 108.3, 114.0, 115.5], "iao_charge": 0.03, "iao_charge_in_the_clean_stack": -0.08}, {"atom": "Ge91", "bonds_angstrom": {"Si81": 2.355, "Si102": 2.355, "Si99": 2.374}, "bond_angles_degrees": [98.2, 104.8, 114.8], "iao_charge": -0.19, "iao_charge_in_the_clean_stack": -0.21}], "distances_across_the_defect_angstrom": {"Si80–Si75": 4.02, "Si80–Ge91": 4.03, "Si75–Ge91": 4.1, "Si96–Ge91": 4.2, "Si80–Si96": 4.23, "Si75–Si96": 4.26}, "new_bonds_angstrom": {"Si75–H210": 1.48, "Si80–H209": 1.48, "Si96–H211": 1.48}, "largest_move_of_a_host_atom_angstrom": {"beyond": 0.15}, "hirshfeld_spins": {"Ge91": 0.51}, "hyperfine_couplings_MHz": [{"atom": "Ge91", "isotope": "Ge-73", "isotropic": -148.5, "principal_values": [-203.1, -121.7, -120.6]}, {"atom": "Si99", "isotope": "Si-29", "isotropic": -64.5, "principal_values": [-74.6, -60.4, -58.4]}, {"atom": "Si97", "isotope": "Si-29", "isotropic": -51.4, "principal_values": [-59.2, -47.6, -47.6]}, {"atom": "Si90", "isotope": "Si-29", "isotropic": -14.7, "principal_values": [-27.6, -8.5, -8.0]}], "localised_orbitals": [{"spin": "up", "filling": 1.0, "share_on_the_near_atoms": 0.38, "largest_shares": {"Ge91": 0.18, "Si90": 0.04, "Si81": 0.04, "Si99": 0.03}}, {"eV": 0.95, "spin": "down", "filling": 0.0, "share_on_the_near_atoms": 0.63, "largest_shares": {"Ge91": 0.38, "Si99": 0.06, "Si81": 0.06}}], "included_correction_for_periodic_images_eV": 0.0, "near_atoms_angstrom": {"H209": [-0.33, -0.84], "H210": [0.49, -0.57], "H211": [0.41, 0.99], "Si80": [-1.26, -1.56, -1.41], "Si75": [1.52, 1.33, -1.52], "Si96": [-1.42, 1.44, 1.56], "Ge91": [1.58, -1.5, 1.44], "Ge71": [-2.55, -0.04, -2.73], "Si87": [-2.68, 2.66, 0.01], "Si85": [-2.59, -2.76, 0.08], "Si83": [2.8, 2.6, -0.1], "Si72": [0.07, 2.63, -2.81], "Si70": [0.11, -2.86, -2.77], "Si104": [-0.15, 2.93, 2.73], "Si81": [2.88, -2.8, -0.04], "Ge67": [2.91, -0.08, -2.79], "Ge95": [-3.76, -1.13, 1.43], "Si99": [3.17, -0.29, 2.73], "Si102": [-3.26, 2.58], "Ge103": [-2.72, 0.32, 3.18], "Si89": [1.34, 3.88, 1.18], "Si94": [-1.17, -4.21, 1.27], "O196": [0.47, 2.14, 4.03], "Si73": [1.49, -4.16, -1.39], "O191": [0.01, -0.4, 4.79]}}, {"charge": "−1", "net_spin_moment_mu_B": 0, "atoms": [{"atom": "H209", "bonds_angstrom": {"Si80": 1.48}, "iao_charge": -0.07}, {"atom": "H210", "bonds_angstrom": {"Si75": 1.478}, "iao_charge": -0.07}, {"atom": "H211", "bonds_angstrom": {"Si96": 1.472}, "iao_charge": -0.07}, {"atom": "Si80", "bonds_angstrom": {"H209": 1.48, "Si70": 2.329, "Si85": 2.329, "Ge71": 2.386}, "bond_angles_degrees": [103.5, 103.6, 110.5, 111.8, 112.7, 114.0], "iao_charge": 0.12, "iao_charge_in_the_clean_stack": 0.03}, {"atom": "Si75", "bonds_angstrom": {"H210": 1.478, "Si83": 2.298, "Si72": 2.327, "Ge67": 2.356}, "bond_angles_degrees": [102.4, 108.2, 108.6, 108.8, 113.6, 114.7], "iao_charge": 0.11, "iao_charge_in_the_clean_stack": 0.02}, {"atom": "Si96", "bonds_angstrom": {"H211": 1.472, "Si104": 2.285, "Si87": 2.329, "Ge103": 2.359}, "bond_angles_degrees": [104.8, 106.0, 107.2, 111.3, 112.5, 114.9], "iao_charge": 0.03, "iao_charge_in_the_clean_stack": -0.08}, {"atom": "Ge91", "bonds_angstrom": {"Si99": 2.369, "Si102": 2.391, "Si81": 2.396}, "bond_angles_degrees": [88.2, 95.0, 103.0], "iao_charge": -0.45, "iao_charge_in_the_clean_stack": -0.21}], "distances_across_the_defect_angstrom": {"Si80–Ge91": 3.84, "Si75–Ge91": 3.88, "Si96–Ge91": 3.94, "Si80–Si75": 4.01, "Si80–Si96": 4.19, "Si75–Si96": 4.24}, "new_bonds_angstrom": {"Si75–H210": 1.48, "Si80–H209": 1.48, "Si96–H211": 1.47}, "largest_move_of_a_host_atom_angstrom": {"within 5 Å": 0.23, "beyond": 0.14}, "localised_orbitals": [{"spin": "both", "filling": 1.0, "share_on_the_near_atoms": 0.58, "largest_shares": {"Si99": 0.08, "Si81": 0.06, "Si90": 0.06}}], "included_correction_for_periodic_images_eV": 0.05}], "hydrogen's_vibrations_in_r²SCAN": {"charge": "0", "stretches_with_only_that_bond's_atoms_moving_per_cm": [{"bond": "Si96–H211", "length_angstrom": 1.484, "with_H": {"harmonic": 2187, "anharmonic_fundamental": 2099}, "with_D": {"harmonic": 1573, "anharmonic_fundamental": 1529}}], "harmonic_modes_of_its_H_with_all_other_atoms_held_per_cm": [506, 524, 544, 602, 626, 670, 2143, 2177, 2198], "their_zero_point_energy_eV": {"H": 0.619, "D": 0.438}}, "higher_forms_with_the_passivant": {"charge +1": {"r²SCAN": [{"eV_higher": 0.25, "net_spin_moment_mu_B": 0, "new_bonds_angstrom": {"Si75–H209": 1.49, "Ge91–H211": 1.52, "Si96–H210": 1.48}}, {"eV_higher": 0.28, "net_spin_moment_mu_B": 0, "new_bonds_angstrom": {"Si75–H210": 1.48, "Si80–H209": 1.48, "Ge91–H211": 1.54}}, {"net_spin_moment_mu_B": 0, "new_bonds_angstrom": {"Si80–H209": 1.49, "Ge91–H210": 1.51, "Si96–H211": 1.47}}]}, "charge 0": {"HSE06": [{"eV_higher": 0.21, "net_spin_moment_mu_B": 1, "new_bonds_angstrom": {"Si75–H210": 1.49, "Ge91–H209": 1.52, "Si96–H211": 1.48}}], "r²SCAN": [{"eV_higher": 0.2, "net_spin_moment_mu_B": 1, "new_bonds_angstrom": {"Si75–H210": 1.49, "Ge91–H209": 1.51, "Si96–H211": 1.48}}, {"eV_higher": 0.28, "net_spin_moment_mu_B": 1, "new_bonds_angstrom": {"Si75–H210": 1.48, "Si80–H209": 1.48, "Ge91–H211": 1.53}}]}, "charge −1": {"HSE06": [{"eV_higher": 0.18, "net_spin_moment_mu_B": 0, "new_bonds_angstrom": {"Si80–H209": 1.51, "Ge91–H211": 1.52, "Si96–H210": 1.47}}], "r²SCAN": [{"eV_higher": 0.17, "net_spin_moment_mu_B": 0, "new_bonds_angstrom": {"Si80–H209": 1.53, "Ge91–H211": 1.51, "Si96–H210": 1.47}}, {"eV_higher": 0.21, "net_spin_moment_mu_B": 0, "new_bonds_angstrom": {"Si75–H209": 1.54, "Ge91–H211": 1.51, "Si96–H210": 1.48}}, {"eV_higher": 0.38, "net_spin_moment_mu_B": 0, "new_bonds_angstrom": {"Si75–H210": 1.48, "Si80–H209": 1.47, "Ge91–H211": 1.53}}]}}, "run_times": ["r²SCAN relaxation in our DFT code, 92 runs (207 to 209 atoms): 37 to 902 s each on 16 vCPUs (AMD EPYC, AMD EPYC 9755, AMD EPYC 9R45, Intel Xeon, Intel Xeon 6975P-C, Intel Xeon Platinum 8488C).", "search of the defect's forms with the learned potential PET-MAD, 6 runs (207 to 210 atoms): 221 to 252 s each on 16 vCPUs (AMD EPYC, Intel Xeon).", "r²SCAN single point with a search for lower states in our DFT code, 11 runs (207 to 209 atoms): 89 to 682 s each on 16 vCPUs (AMD EPYC, AMD EPYC 9R45, Intel Xeon, Intel Xeon 6975P-C).", "r²SCAN rough single points on the proposed forms in our DFT code, 15 runs (207 to 210 atoms): 27 to 177 s each on 16 vCPUs (AMD EPYC, AMD EPYC 9755, Intel Xeon, Intel Xeon 6975P-C).", "relaxations with a learned potential, and not DFT, 22 runs (207 to 210 atoms): 5 to 13 s each on one shared H100.", "HSE06 relaxation in our DFT code, 21 runs (207 to 209 atoms): 214 to 1,357 s each on 16 vCPUs (AMD EPYC, AMD EPYC 9755, AMD EPYC 9R45, Intel Xeon, Intel Xeon 6975P-C).", "HSE06 single point with a search for lower states in our DFT code, 4 runs (208 to 210 atoms): 31 to 36 s each on one H100.", "HSE06 single point with a search for lower states in our DFT code, 8 runs (207 to 209 atoms): 425 to 1,024 s each on 32 vCPUs (AMD EPYC, AMD EPYC 9755, Intel Xeon).", "r²SCAN relaxation in our DFT code, 30 runs (210 atoms): 10 to 23 s each on one H100.", "r²SCAN single point with a search for lower states in our DFT code, 3 runs (210 atoms): 10 to 20 s each on one H100.", "HSE06 relaxation in our DFT code, 5 runs (210 atoms): 15 to 22 s each on one H100.", "HISS single point with a search for lower states in our DFT code, 5 runs (207 atoms): 470 to 885 s each on 32 vCPUs (AMD EPYC, AMD EPYC 9755, Intel Xeon).", "HISS single point with a search for lower states in our DFT code (208 atoms): 58 s on one H200.", "TASK single point with a search for lower states in our DFT code, 6 runs (207 to 208 atoms): 91 to 512 s each on 16 vCPUs (AMD EPYC, Intel Xeon).", "HISS single point with a search for lower states in our DFT code, 3 runs (210 atoms): 43 to 62 s each on one H100.", "TASK single point with a search for lower states in our DFT code, 3 runs (210 atoms): 10 to 16 s each on one H100.", "r²SCAN displacements of hydrogen in our DFT code (210 atoms): 1,652 s on 16 vCPUs (Intel Xeon 6975P-C)."]}